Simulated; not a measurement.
{"formula": "K3LiBe2H8", "space_group": "P-3m1", "property": "spin–orbit splittings at the band edges", "method": {"name": "r²SCAN with spin–orbit coupling", "program": "dft", "known_error": "In our tests on 11 semiconductors with no atom heavier than tellurium, r²SCAN's split-off energies were typically 5% under the measured ones (in Carrier and Wei, arXiv:cond-mat/0403409), while its gaps are usually too narrow, and its spin splittings have had only one test against measurement (Sakano et al., arXiv:1205.3005)."}, "notes": ["The bands, and so the gap, were made self-consistent with spin–orbit coupling, with no atom moved.", "The crystal has an inversion, which with time reversal keeps every level twofold, so no band's spins are split.", "The remaining notes are on the crystal's structure and ground state.", "The gap in r²SCAN is typically 20 to 30% too narrow, by our tests."], "values": {"r²SCAN_gap_without_the_coupling_eV": 5.1, "r²SCAN_gap_with_the_coupling_eV": 5.1, "valence_top_at": "Γ", "conduction_bottom_at": "K", "valence_spin_splitting_meV": 0, "valence_spin_splitting_coefficient_α_eV_Å": 0, "conduction_spin_splitting_meV": 0, "conduction_spin_splitting_coefficient_α_eV_Å": 0}, "structure": {"cell": {"a": 5.341, "c": 7.157}, "sites": [["K", "1a", 0, 0, 0], ["K", "2d", "1/3", "2/3", 0.3089], ["Li", "1b", 0, 0, 0.5], ["Be", "2d", "1/3", "2/3", 0.7398], ["H", "2d", "1/3", "2/3", 0.939], ["H", "6i", 0.185, 0.815, 0.6665]], "relaxed_in": "r²SCAN", "starting_structure": "a calculated one, made by putting other elements into a structure from the Materials Project or the Crystallography Open Database and relaxing it with the learned potential PET-OMat"}, "ground_state": {"method": "r²SCAN", "program": "dft", "energy_above_hull_meV_per_atom": 12, "magnetic_order": "none"}, "notes_on_the_results": {"notes": ["Without the coupling, neither edge is a threefold level that lies clear of the other bands, so no split-off energy is given."]}, "run_times": {"this_property": ["r²SCAN+SOC single point with band energies (14 atoms, 72 k-points, with a search for the band edges over many further k-points): 6 s on 16 vCPUs (Intel Xeon)."]}}